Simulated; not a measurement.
{"series": "Planar faults in L1₀ FePd", "what_changes": "the fault or slip", "about": "These values are gathered from the members' own records, and the series may have further members that aren't given here. A pair of members is compared in the methods that have both. The methods disagree on it if two put it in opposite orders, each by more than any stated margin, and it's otherwise too close to tell if one is within that margin. Signs are counted likewise. A percentage is null where the mean size is within the margin. Agreement between methods doesn't show that they're right.", "quantities": [{"quantity": "the fault's energy, in mJ/m²", "methods_and_checks": [{"for": ["antiphase boundary on (1 0 0), with a shift of 1/2[0 1 1]", "antiphase boundary on (1 1 1), with a shift of 1/2[1 0 -1]", "superlattice extrinsic stacking fault on (1 1 1), with a shift of 1/6[1 1 -2] on each of two neighbouring planes", "superlattice intrinsic stacking fault on (1 1 1), with a shift of 1/6[1 1 -2]"], "about": "This method missed its check against measurements. On 15 faults in eight ordered metals the median error was 41% (57 mJ/m²), 13 were too high, seven of them twofold or more, and only 52 of 75 pairs were in the right order."}, {"for": ["coherent twin boundary on (1 1 1)"], "about": "Boundaries of this sort haven't been checked against measurements."}], "members": [{"member": "antiphase boundary on (1 0 0), with a shift of 1/2[0 1 1]"}, {"member": "antiphase boundary on (1 1 1), with a shift of 1/2[1 0 -1]"}, {"member": "coherent twin boundary on (1 1 1)"}, {"member": "superlattice extrinsic stacking fault on (1 1 1), with a shift of 1/6[1 1 -2] on each of two neighbouring planes"}, {"member": "superlattice intrinsic stacking fault on (1 1 1), with a shift of 1/6[1 1 -2]"}]}]}